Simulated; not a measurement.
{"formula": "Cs4SnCl6", "space_group": "R-3c", "property": "relaxed structure and formation energy", "method": {"name": "r²SCAN+rVV10", "program": "dft"}, "notes": ["A learned potential took the relaxation's first steps, and DFT finished it. No distortion of lower symmetry was looked for, except any that an order of spins or orbitals brings, so the crystal may be unstable against one.", "The values with spin–orbit coupling rest on a further run, with no atom moved. All the others leave it out.", "The hull is built from a list of measured and predicted phases of these elements, in the same method. Most of those were relaxed by a learned potential and then loosely by DFT, which in a few left the potential's cell as it was.", "A label such as Cs1 counts that element's sites, in the structure's order.", "The formation energy is relative to bcc Cs, grey Sn and Cl₂ molecules.", "Our list of phases has no other structure of this formula, so none was compared.", "The gap of a halide in r²SCAN+rVV10 is typically 25 to 35% too narrow, by our tests."], "structure": {"cell": {"a": 12.987, "c": 16.548}, "sites": [["Cs", "6a", 0, 0, 0.25], ["Cs", "18e", 0.3731, 0, 0.25], ["Sn", "6b", 0, 0, 0], ["Cl", "36f", 0.0269, 0.1908, 0.3999]], "relaxed_in": "r²SCAN+rVV10", "before_relaxation": {"source": "a calculated one from the Alexandria database", "space_group": "R-3c", "cell": {"a": 13.428, "c": 16.791}, "sites": [["Cs", "6a", 0, 0, 0.25], ["Cs", "18e", 0.3726, 0, 0.25], ["Sn", "6b", 0, 0, 0], ["Cl", "36f", 0.0266, 0.1869, 0.4004]]}}, "values": {"formation_energy_eV_per_atom": -2.05, "energy_above_hull_meV_per_atom": 10, "cohesive_energy_eV_per_atom": 3.36, "band_gap_eV": 3.81, "gap_is_direct": false, "least_direct_gap_eV": 3.84, "density_g_per_cm3": 3.56, "volume_Å3_per_atom": 36.62, "magnetic_order": "none", "formation_energy_with_spin_orbit_eV_per_atom": -2.047, "band_gap_with_spin_orbit_eV": 3.75, "least_direct_gap_with_spin_orbit_eV": 3.78, "dimensions_of_bonding": 3, "is_polar": false, "nearest_neighbours_Å": {"Sn–Cl": 2.85, "Cs–Cl": 3.4}, "neighbours": {"Cs1": "6 Cl at 3.40 Å [distorted CsCl₆ trigonal prism]", "Cs2": "8 Cl at 3.51 to 3.62 Å", "Sn": "6 Cl at 2.85 Å [SnCl₆ octahedron]", "Cl": "1 Sn at 2.85 Å and 5 Cs at 3.40 to 3.62 Å"}, "lowest_mixture_of_other_formulas": [{"formula": "CsCl", "space_group": "Pm-3m", "share_of_atoms": 0.545, "formation_energy_eV_per_atom": -2.341, "structure_is_from": "the Materials Project"}, {"formula": "CsSnCl3", "space_group": "P2_1/c", "share_of_atoms": 0.455, "formation_energy_eV_per_atom": -1.724, "structure_is_from": "the Materials Project"}], "energy_above_that_mixture_meV_per_atom": 10}, "notes_on_the_results": {"notes": ["The relaxed crystal is itself among the listed phases, one built by analogy with a form of Cs₄PbCl₆.", "No moments survive from a start with parallel spins.", "The band gap is indirect, from a point near k = (0, 0, 1.3) to Γ. The least direct gap lies at Γ. Here k is in the reciprocal axes of the conventional cell."], "on_the_method": {"known_error": "On compounds with a large volume per atom in our tests, it missed measured formation enthalpies by 0.06 eV per atom and volumes by 1.7% on average. Its competing phases and elements may have used any of our builds. Put on one zero, their energies agreed within 0.13 meV per atom in nine of ten, but about one magnetic run in fifty ended in another state."}}, "run_times": {"relaxation_and_ground_state": ["The learned potential PET-MAD, first guess at the structure, which DFT may not use (22 atoms): 9 s on 4 vCPUs (Intel Xeon).", "r²SCAN+rVV10 single point (22 atoms, 3×3×3 k-mesh, spin-polarised): 14 s on 16 vCPUs (Intel Xeon).", "r²SCAN+rVV10 single point (22 atoms, 3×3×3 k-mesh): 23 s on 4 vCPUs (Intel Xeon).", "r²SCAN+rVV10 relaxation, 2 runs (22 atoms): 11 s (3×3×3 k-mesh, 5 steps) and 17 s (54 k-points, 2 steps) on 16 vCPUs (Intel Xeon).", "r²SCAN+rVV10 single point with band energies, 2 runs (22 atoms, 3×3×3 k-mesh): 13 s (bands at 24 k-points) and 14 s (bands at 13 k-points) on 16 vCPUs (Intel Xeon).", "r²SCAN+rVV10+SOC single point with band energies (22 atoms, 3×3×3 k-mesh, bands at 9 k-points): 26 s on 16 vCPUs (Intel Xeon).", "Together these used 27 vCPU-minutes."]}}